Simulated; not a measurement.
{"formula": "SrCu2GeS4", "space_group": "P3_221", "property": "spontaneous polarisation and its reversal", "method": {"name": "the symmetry of the structure as r²SCAN relaxed it, within 0.03 Å", "program": "our DFT code", "known_error": "A shallow polar well can be lost in this method, as that of SbSI, a real ferroelectric, was in our tests."}, "notes": ["The remaining notes are on the crystal's structure and ground state.", "r²SCAN puts Cu's and Ag's filled d levels too high, so such a compound's gap is typically 0.6 to 1.1 eV too narrow, and can close."], "structure": {"cell": {"a": 6.138, "c": 15.208}, "sites": [["Sr", "3a", 0.4454, 0, "2/3"], ["Cu", "6c", 0.0752, 0.4237, 0.5782], ["Ge", "3b", 0.2854, 0, "1/6"], ["S", "6c", 0.0371, 0.5277, 0.948], ["S", "6c", 0.1022, 0.7674, 0.5022]], "relaxed_in": "r²SCAN", "starting_structure": "a measured one from the Crystallography Open Database"}, "values": {"spontaneous_polarisation_μC_per_cm2": 0}, "ground_state": {"method": "r²SCAN", "program": "our DFT code", "energy_above_hull_meV_per_atom": 0, "magnetic_order": "none"}, "notes_on_the_results": {"notes": ["The polar starting structure relaxes into one that isn't polar, and so has nothing to reverse.", "The remaining notes are on the crystal's structure and ground state.", "The crystal's relaxation began in space group P3_2 with 24 atoms in the primitive cell, and ended within 0.03 Å of the higher symmetry of space group P3_221.", "An estimate puts this formula's other structure higher. It rests on a stored DFT result in ABINIT's r²SCAN, shifted by a fit to the scale of our DFT code's r²SCAN. Only the shift depends on a structure that a learned potential relaxed."]}}